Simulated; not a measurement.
{"formula": "C9H9ClN2O2", "space_group": "P-1", "property": "relaxed structure and formation energy", "method": {"name": "r²SCAN+rVV10", "program": "dft", "known_error": "On molecular and organic crystals with hydrogen in our tests, none with a Hubbard U, it put 14 formation energies 0.1 eV per atom below their measured enthalpies, and made volumes 5% too small, on average. Its competing phases and elements may have used any of our builds. Put on one zero, their energies agreed within 0.13 meV per atom in nine of ten, but about one magnetic run in fifty ended in another state."}, "notes": ["The hull is built from a list of measured and predicted phases of these elements, in the same method. Most of those were relaxed by a learned potential and then loosely by DFT, which in a few left the potential's cell as it was.", "The formation energy leaves out zero-point energy, which matters with so much hydrogen.", "The cohesive energy is relative to free atoms, and not to free molecules.", "An organic compound can lie far above the hull and still keep, since its bonds change only over high barriers.", "The groups are judged by their atoms' distances, and leave out bonds to metals.", "A label such as C1 counts that element's sites, in the structure's order.", "The formation energy is relative to graphite, H₂ molecules, O₂ molecules, N₂ molecules and Cl₂ molecules.", "Our list of phases has no other structure of this formula, so none was compared.", "In a crystal of molecules, the gap in r²SCAN+rVV10 was typically 35 to 45% narrower than by G₀W₀ in our tests."], "values": {"formation_energy_eV_per_atom": -0.186, "energy_above_hull_meV_per_atom": 315, "cohesive_energy_eV_per_atom": 4.84, "band_gap_eV": 2.61, "gap_is_direct": false, "least_direct_gap_eV": 2.72, "density_g_per_cm3": 1.62, "volume_Å3_per_atom": 9.49, "magnetic_order": "none", "covalent_groups_of_non_metals_per_formula_unit": {"C9H9ClN2O2": 1}, "dimensions_of_bonding": 0, "is_polar": false, "nearest_neighbours_Å": {"C–H": 1.09, "C–O": 1.22, "C–N": 1.3, "C–C": 1.38, "C–Cl": 1.75}, "neighbours": {"C1 and C8": "1 H at 1.10 to 1.11 Å, 1 O at 1.22 to 1.23 Å and 1 C at 1.45 to 1.46 Å (O–C–C 123 to 125°)", "C2 and C6": "3 C at 1.38 to 1.46 Å", "C3": "1 H at 1.09 Å and 2 C at 1.38 and 1.40 Å (C–C–C 122°)", "C4": "1 N at 1.30 Å, 1 C at 1.41 Å (N–C–C 126°) and 1 Cl at 1.75 Å", "C5 and C9": "3 H at 1.09 Å and 1 N at 1.45 to 1.46 Å", "C7": "2 N at 1.33 and 1.36 Å and 1 C at 1.44 Å", "H1, H2, H3, H4, H5, H6, H7, H8 and H9": "1 C at 1.09 to 1.11 Å", "O1 and O2": "1 C at 1.22 to 1.23 Å", "N1": "2 C at 1.30 and 1.36 Å (119° apart)", "N2": "3 C (1 at 1.33, 1 at 1.45 and 1 at 1.46 Å)", "Cl": "1 C at 1.75 Å"}, "lowest_mixture_of_other_formulas": [{"formula": "(NH4)2CO3·H2O", "space_group": "Pnma", "share_of_atoms": 0.37, "formation_energy_eV_per_atom": -0.855, "structure_is_from": "OQMD"}, {"formula": "C", "share_of_atoms": 0.37}, {"formula": "NH4Cl", "space_group": "P-43m", "share_of_atoms": 0.261, "formation_energy_eV_per_atom": -0.706, "structure_is_from": "the Materials Project"}], "energy_above_that_mixture_meV_per_atom": 315}, "measured": ["Measured at 298 K: a = 7.162 Å, b = 7.417 Å, c = 9.469 Å, α = 69.27°, β = 86.21° and γ = 87.59° (Lai et al., Acta Crystallographica C, 1995; COD 2003241). The relaxed volume is 7.0% smaller. In the measured cell, the relaxed fractional coordinates put every atom but H within 0.08 Å of its measured place, and every H within 0.22 Å. A measured place of H is often rough, above all where it was found with X-rays, which hardly see H and put it too near the atom that it is bonded to.", "Measured: volume 10.20 Å³/atom (298 K, diffraction)."], "structure": {"cell": {"a": 6.885, "b": 7.263, "c": 9.334, "alpha": 69.37, "beta": 88.15, "gamma": 88.46}, "sites": [["C", "2i", 0.0969, 0.0952, 0.2944], ["C", "2i", 0.1671, 0.1407, 0.1377], ["C", "2i", 0.1941, 0.3359, 0.042], ["C", "2i", 0.2257, -0.0003, 0.0725], ["C", "2i", 0.2408, 0.4341, 0.5665], ["C", "2i", 0.2623, 0.3843, 0.8927], ["C", "2i", 0.2847, 0.226, 0.8338], ["C", "2i", 0.341, 0.5815, 0.8211], ["C", "2i", 0.3738, 0.0965, 0.6328], ["H", "2i", 0.1002, 0.9387, 0.3691], ["H", "2i", 0.1388, 0.5144, 0.6149], ["H", "2i", 0.1694, 0.3898, 0.4815], ["H", "2i", 0.1707, 0.4502, 0.0908], ["H", "2i", 0.252, 0.0181, 0.6104], ["H", "2i", 0.2922, 0.6859, 0.8783], ["H", "2i", 0.3609, 0.5301, 0.5112], ["H", "2i", 0.4563, 0.1629, 0.5261], ["H", "2i", 0.4637, -0.0082, 0.7184], ["O", "2i", 0.0349, 0.2203, 0.3451], ["O", "2i", 0.4607, 0.6304, 0.7159], ["N", "2i", 0.2807, 0.0362, 0.9307], ["N", "2i", 0.307, 0.255, 0.6851], ["Cl", "2i", 0.2256, 0.751, 0.1879]], "relaxed_in": "r²SCAN+rVV10", "before_relaxation": {"source": "a measured one from the Crystallography Open Database", "space_group": "P-1", "cell": {"a": 7.162, "b": 7.417, "c": 9.469, "alpha": 69.27, "beta": 86.21, "gamma": 87.59}, "sites": [["C", "2i", 0.0992, 0.0965, 0.2944], ["C", "2i", 0.1689, 0.1417, 0.1376], ["C", "2i", 0.1962, 0.3323, 0.0439], ["C", "2i", 0.2245, 0.006, 0.0715], ["C", "2i", 0.2442, 0.4331, 0.5722], ["C", "2i", 0.2619, 0.3818, 0.8966], ["C", "2i", 0.2845, 0.2283, 0.8361], ["C", "2i", 0.3377, 0.5762, 0.8249], ["C", "2i", 0.372, 0.101, 0.6368], ["H", "2i", 0.102, 0.963, 0.353], ["H", "2i", 0.158, 0.505, 0.614], ["H", "2i", 0.173, 0.389, 0.502], ["H", "2i", 0.177, 0.428, 0.088], ["H", "2i", 0.266, 0.03, 0.624], ["H", "2i", 0.293, 0.664, 0.876], ["H", "2i", 0.344, 0.522, 0.518], ["H", "2i", 0.441, 0.155, 0.542], ["H", "2i", 0.45, 0.009, 0.708], ["O", "2i", 0.0411, 0.2174, 0.3461], ["O", "2i", 0.4528, 0.627, 0.721], ["N", "2i", 0.2787, 0.0415, 0.9302], ["N", "2i", 0.3085, 0.2582, 0.6889], ["Cl", "2i", 0.2225, 0.7616, 0.1827]]}}, "notes_on_the_results": {"notes": ["DFT reaches this structure both by itself and after a learned potential has taken the relaxation's first steps. No distortion of lower symmetry was looked for, except any that an order of spins or orbitals brings, so the crystal may be unstable against one.", "Its volume ends 7% smaller than in the measured structure from which it began. The calculation leaves out thermal and zero-point expansion.", "The strongest bonds, judged by their lengths, form separate C₉H₉O₂N₂Cl groups, and the shortest contact between those is H–H at 1.97 Å. Between atoms other than H it is C–O at 3.11 Å.", "No moments survive from a start with parallel spins.", "The band gap is indirect, from the zone-boundary point k = (0, 0.5, 0) to the zone-boundary point k = (0.5, 0, 0). The least direct gap lies at a point near k = (−0.38, 0.15, 0.03). Here k is in the reciprocal axes of the conventional cell."]}, "run_times": {"relaxation_and_ground_state": ["The learned potential PET-MAD, first guess at the structure, which DFT may not use (46 atoms): 28 s on 4 vCPUs (AMD EPYC).", "r²SCAN+rVV10 single point, 2 runs (46 atoms, spin-polarised): 9 s (3×3×3 k-mesh) and 10 s (24 k-points) on 16 vCPUs (AMD EPYC).", "r²SCAN+rVV10 relaxation, 5 runs (46 atoms): from 8 s (24 k-points, 2 steps) to 41 s (3×3×3 k-mesh, 17 steps) on 16 vCPUs (AMD EPYC), summing to 1.9 min.", "r²SCAN+rVV10 single point with band energies, 3 runs (46 atoms, 24 k-points): from 12 s (bands at 45 k-points) to 17 s (bands at 107 k-points) on 16 vCPUs (AMD EPYC), summing to 45 s.", "Together these used 49 vCPU-minutes."]}}